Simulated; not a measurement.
{"formula": "BaTi5O11", "space_group": "P2_1/c", "property": "relaxed structure and ground state", "method": {"name": "r²SCAN", "program": "dft", "in_general": "The crystal is relaxed with density functional theory in a plane-wave PAW code, using r²SCAN, a meta-GGA functional, with spin. DFT starts from a learned potential's guess (PET-MAD or PET-OMat) where that lies near the starting structure, and from the starting structure too where the guess goes far. A few collinear magnetic orders are tried wherever a moment survives, and the relaxation keeps the starting symmetry unless such an order lowers it. All this is at 0 K, for perfectly ordered crystals, without zero-point energy, spin–orbit coupling, a Hubbard U or long-range dispersion forces."}, "values": {"volume_Å3_per_atom": 11.86, "density_g_per_cm3": 4.55, "formation_energy_eV_per_atom": -3.369, "cohesive_energy_eV_per_atom": 6.71, "band_gap_eV": 3.14, "least_direct_gap_eV": 3.14, "magnetic_order": "none"}, "structure": {"cell": {"a": 7.545, "b": 14.091, "c": 9.939, "beta": 130.28}, "sites": [["Ba", "4e", 0.0344, 0.0823, 0.2346], ["Ti", "4e", 0.0239, 0.661, 0.6559], ["Ti", "4e", 0.2395, 0.1758, 0.6894], ["Ti", "4e", 0.295, 0.6611, 0.0512], ["Ti", "4e", 0.4764, 0.5095, 0.7314], ["Ti", "4e", 0.4906, 0.1743, 0.07], ["O", "4e", 0.0195, 0.6037, 0.84], ["O", "4e", 0.0123, 0.7477, 0.0063], ["O", "4e", 0.2114, 0.5716, 0.6713], ["O", "4e", 0.2346, 0.2394, 0.8709], ["O", "4e", 0.2474, 0.0871, 0.0254], ["O", "4e", 0.2666, 0.7412, 0.8749], ["O", "4e", 0.2809, 0.0833, 0.5835], ["O", "4e", 0.2991, 0.5909, 0.2281], ["O", "4e", 0.4799, 0.2412, 0.2428], ["O", "4e", 0.4988, 0.0979, 0.9119], ["O", "4e", 0.5063, 0.5745, 0.1065]], "relaxed_in": "r²SCAN", "starting_structure": "a measured one from the Crystallography Open Database", "before_relaxation": {"space_group": "P2_1/c", "cell": {"a": 7.52, "b": 14.02, "c": 9.933, "beta": 130.18}, "sites": [["Ba", "4e", 0.0321, 0.0826, 0.2329], ["Ti", "4e", 0.0246, 0.6621, 0.6569], ["Ti", "4e", 0.238, 0.1732, 0.6899], ["Ti", "4e", 0.2952, 0.6615, 0.0509], ["Ti", "4e", 0.4775, 0.5087, 0.7308], ["Ti", "4e", 0.4879, 0.1755, 0.0722], ["O", "4e", 0.008, 0.6048, 0.8369], ["O", "4e", 0.0165, 0.7495, 0.0032], ["O", "4e", 0.2071, 0.5734, 0.6672], ["O", "4e", 0.2311, 0.2406, 0.872], ["O", "4e", 0.2501, 0.0863, 0.0269], ["O", "4e", 0.2636, 0.7419, 0.8723], ["O", "4e", 0.2767, 0.0854, 0.5824], ["O", "4e", 0.2968, 0.5913, 0.2313], ["O", "4e", 0.4791, 0.2406, 0.2462], ["O", "4e", 0.4925, 0.0975, 0.9101], ["O", "4e", 0.4975, 0.5753, 0.1025]]}}, "measured": ["Measured at an unlisted temperature: a = 7.520 Å, b = 14.020 Å, c = 9.933 Å and β = 130.18° (Tillmanns, Acta Crystallographica B 25, 1444, 1969; COD 2107200). The relaxed volume is 0.8% larger. In the measured cell, the relaxed fractional coordinates put every atom within 0.08 Å of its measured place."], "notes_on_the_results": {"notes": ["Relaxed BaTi₅O₁₁: space group P2_1/c, 68 atoms in the primitive cell, 11.86 Å³ per atom, 4.55 g/cm³", "Neighbours: Ba has 11 O at 2.67 to 3.24 Å [1 more O at 3.35 Å]. Ti1, Ti2, Ti3 and Ti4 have 6 O at 1.79 to 2.24 Å [TiO₆ octahedron, uneven bonds, angles 77 to 103°]. Ti5 has 6 O at 1.88 to 2.01 Å [TiO₆ octahedron, angles 82 to 98°]. O1, O4, O6 and O8 have 3 Ti at 1.88 to 2.10 Å and 1 Ba at 2.77 to 3.05 Å. O2 has 3 Ti (1 at 1.91, 1 at 1.92 and 1 at 2.24 Å, the nearest two 131° apart) and 1 Ba at 3.24 Å. O3 has 2 Ti at 1.82 and 1.89 Å (162° apart) and 2 Ba at 2.82 and 3.17 Å. O5 and O10 have 3 Ti at 1.94 to 2.11 Å and 1 Ba at 3.13 to 3.15 Å. O7 and O11 have 2 Ti at 1.79 to 1.93 Å (104 to 105° apart) and 1 Ba at 2.67 to 2.73 Å. O9 has 3 Ti (1 at 1.92, 1 at 1.96 and 1 at 2.01 Å). The shortest Ti–Ti distance is 2.92 Å and Ba–Ti 3.51 Å.", "Formation energy: −3.369 eV per atom, from bcc Ba (space group Im-3m), ω-Ti (space group P6/mmm, lower in r²SCAN than its usual form) and O₂ molecules.", "Magnetism: no moments survive from a start with parallel spins.", "Band gap (r²SCAN): 3.14 eV, direct, at the zone-boundary point k = (0.5, 0, 0). Here k is in the reciprocal axes of the conventional cell."]}, "run_times": {"this_calculation": ["The learned potential PET-MAD, first guess at the structure, which DFT may not use (68 atoms): 26 s on 4 vCPUs (AMD EPYC).", "r²SCAN single point, 2 runs (68 atoms): 27 s (12 k-points, spin-polarised) and 34 s (48 k-points) on 16 vCPUs (AMD EPYC).", "r²SCAN relaxation (68 atoms, 12 k-points, 7 steps): 28 s on 16 vCPUs (AMD EPYC).", "r²SCAN single point with band energies, 2 runs (68 atoms, 12 k-points): 14 s (bands at 5 k-points) and 48 s (bands at 46 k-points) on 16 vCPUs (AMD EPYC).", "Together these used 42 vCPU-minutes."]}}